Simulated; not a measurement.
{"formula": "YCrO4", "space_group": "I4_1/amd", "property": "relaxed structure and ground state", "method": {"name": "LDA", "program": "dft", "in_general": "The crystal is relaxed with density functional theory in a plane-wave PAW code, using LDA, the local density approximation, with spin. DFT starts from a learned potential's guess (PET-MAD or PET-OMat) where that lies near the starting structure, and from the starting structure too where the guess goes far. A few collinear magnetic orders are tried wherever a moment survives, and the relaxation keeps the starting symmetry unless such an order lowers it. All this is at 0 K, for perfectly ordered crystals, without zero-point energy, spin–orbit coupling, a Hubbard U or long-range dispersion forces.", "caveats": ["The ground state's runs didn't search the filling of the open d or f shell, so a state of lower energy, perhaps with a gap, may have been missed.", "Its PAW files were made for PBE, and in tests two programs' LDA formation energies typically differed by 0.01 eV per atom, and by 0.02 in oxides."]}, "caution": "Some of these results are doubtful; see the notes after them.", "values": {"volume_Å3_per_atom": 12.59, "density_g_per_cm3": 4.51, "formation_energy_eV_per_atom": -2.925, "band_gap_eV": 0.0, "magnetic_order": "ferromagnetic", "net_spin_moment_μB_per_formula_unit": 0.97, "largest_atomic_spin_moment_μB": 0.67}, "structure": {"origin_choice": 2, "cell": {"a": 7.011, "c": 6.145}, "sites": [["Y", "4a", 0, 0.75, 0.125], ["Cr", "4b", 0, 0.25, 0.375], ["O", "16h", 0, 0.0662, 0.2002]], "relaxed_in": "LDA", "starting_structure": "a measured one from the Crystallography Open Database", "before_relaxation": {"space_group": "I4_1/amd", "origin_choice": 2, "cell": {"a": 7.112, "c": 6.251}, "sites": [["Y", "4a", 0, 0.75, 0.125], ["Cr", "4b", 0, 0.25, 0.375], ["O", "16h", 0, 0.068, 0.207]]}}, "measured": ["Measured at an unlisted temperature: a = 7.112 Å and c = 6.251 Å (Comptes Rendus Hebdomadaires des Seances de l'Academie des Sciences 259, 411, 1964; COD 1008143). The relaxed volume is 4.5% smaller. In the measured cell, the relaxed fractional coordinates put every atom within 0.05 Å of its measured place."], "notes_on_the_results": {"notes": ["Relaxed YCrO₄: space group I4_1/amd, 12 atoms in the primitive cell, 12.59 Å³ per atom, 4.51 g/cm³", "Neighbours: Y has 8 O (4 at 2.26 and 4 at 2.38 Å) [distorted YO₈ triangular dodecahedron]. Cr has 4 O at 1.68 Å [CrO₄ tetrahedron, angles 100 to 114°]. O has 1 Cr at 1.68 Å and 2 Y at 2.26 and 2.38 Å. The shortest Y–Cr distance is 3.07 Å, Y–Y 3.83 Å and Cr–Cr 3.83 Å.", "Formation energy: −2.925 eV per atom, from hcp Y (space group P6_3/mmc), bcc Cr (space group Im-3m) and O₂ molecules.", "Magnetism: undecided, since the lowest states are too close to rank with confidence. One has opposed spins and no net moment, and the results here are for another, which is ferromagnetic, with a net moment of 0.97 μB per formula unit (μ₀M = 0.150 T). The moments within atomic spheres, whose radii are about 0.4 of each atom's shortest bond and so grow with it, are Cr 0.67 μB.", "This is the lowest state found from 17 collinear starts. On the structure relaxed from parallel spins, rougher runs with fewer k-points give the states these energies in meV per Cr, by the share of Cr–Cr pairs that are opposed: parallel, 0; half at 3.83 Å, all at 5.83 Å and none at 7.01 Å, +3.5; half at 3.83 Å, half at 5.83 Å and all at 7.01 Å, +7.6; 1/4 at 3.83 Å, half at 5.83 Å and half at 7.01 Å, +8.7; all at 3.83 Å, none at 5.83 Å and none at 7.01 Å, +18.0. The list leaves out further states, from +17.3 up.", "Band gap (LDA): none, so it is a metal. The density of states at the Fermi level, averaged over about 0.1 eV, is 0.81 per eV per atom. Its spin polarisation is 94%, in favour of the majority spin. It isn't a half-metal: the minority spin has a gap of 2.61 eV, but the Fermi level lies 0.16 eV above it."]}, "run_times": {"this_calculation": ["LDA single point, 17 runs: from 4 s (12 atoms, 4×4×4 k-mesh, spin-polarised) to 17 s (24 atoms, 64 k-points, spin-polarised, light settings) on 4 vCPUs (AMD EPYC), summing to 2.1 min.", "LDA single point, 6 runs (spin-polarised, light settings): from 6 s (24 atoms, 64 k-points) to 32 s (48 atoms, 32 k-points) on 16 vCPUs (AMD EPYC), summing to 66 s.", "LDA relaxation, 3 runs (12 atoms, spin-polarised): from 7 s (256 k-points, 6 steps) to 10 s (256 k-points, 7 steps) on 16 vCPUs (AMD EPYC), summing to 26 s.", "LDA single point with band energies (12 atoms, 576 k-points, bands at 146 k-points, spin-polarised): 16 s on 16 vCPUs (Intel Xeon).", "LDA single point with band energies (12 atoms, 576 k-points, bands at 9 k-points, spin-polarised): 11 s on 4 vCPUs (AMD EPYC).", "Together these used 38 vCPU-minutes."]}}